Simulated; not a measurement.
{"formula": "C16H10AgF6N4O2Sb", "space_group": "P-1", "property": "Bader charges", "method": {"name": "r²SCAN+rVV10, with Bader's analysis of the density", "program": "our DFT code", "known_error": "In our tests on over 100 crystals, our DFT code's and VASP's mean charges of an element differed by 0.01 e in the median, and by about 0.3 e at most, in perchlorates, where our DFT code's match a calculation with all the electrons."}, "notes": ["Sites are numbered by element in the order of the structure's list, and are given only where an element's atoms differ by 0.05 e or more.", "A Bader charge is not an oxidation state: in a salt it's usually smaller, and in an alloy it also counts how the atoms share the space.", "Our own script averages the atoms' charges, and gives any maximum of the density on a bond between two like atoms of a non-metal or metalloid to those atoms.", "The values leave out spin–orbit coupling.", "The remaining notes are on the crystal's structure and ground state.", "r²SCAN+rVV10 puts Cu's and Ag's filled d levels too high, so such a compound's gap is typically 0.6 to 1.1 eV too narrow, and can close."], "caution": "The crystal's structure or ground state is in some doubt; see the notes after the results.", "values": {"mean_charges_e": {"Ag": 0.75, "Sb": 3.39, "C": 0.29, "O": -1.16, "N": -1.04, "H": 0.21, "F": -0.73}, "charges_of_unlike_sites_e": {"C1": 0.0, "C2": 1.19, "C3": 0.01, "C4": 1.18, "C5": 0.0, "C6": 0.95, "C7": 0.06, "C8": 0.06, "C9": 0.1, "C10": -0.02, "C11": -0.01, "C12": 0.0, "C13": 0.02, "C14": -0.01, "C15": 0.1, "C16": 0.97, "O1": -1.13, "O2": -1.19, "N1": -0.77, "N2": -1.3, "N3": -0.78, "N4": -1.3, "H1": 0.14, "H2": 0.09, "H3": 0.11, "H4": 0.08, "H5": 0.09, "H6": 0.12, "H7": 0.59, "H8": 0.17, "H9": 0.1, "H10": 0.6}, "mean_basin_volumes_Å3": {"Ag": 19.2, "Sb": 8.2, "C": 10.4, "O": 17.7, "N": 15.9, "H": 5.3, "F": 16.2}}, "structure": {"cell": {"a": 8.068, "b": 10.162, "c": 13.116, "alpha": 98.14, "beta": 107.78, "gamma": 108.43}, "sites": [["Ag", "2i", 0.1186, 0.1883, 0.0079], ["Sb", "2i", 0.5112, 0.9128, 0.7264], ["C", "2i", 0.0276, 0.158, 0.6215], ["C", "2i", 0.0319, 0.197, 0.2377], ["C", "2i", 0.0717, 0.4323, 0.205], ["C", "2i", 0.0756, 0.0246, 0.7656], ["C", "2i", 0.077, 0.2858, 0.5904], ["C", "2i", 0.119, 0.6609, 0.1625], ["C", "2i", 0.1119, 0.3516, 0.2797], ["C", "2i", 0.1282, 0.1528, 0.7274], ["C", "2i", 0.1583, 0.5819, 0.2414], ["C", "2i", 0.227, 0.4077, 0.663], ["C", "2i", 0.2325, 0.4202, 0.39], ["C", "2i", 0.28, 0.6516, 0.3517], ["C", "2i", 0.2814, 0.2736, 0.8014], ["C", "2i", 0.3144, 0.5693, 0.4255], ["C", "2i", 0.3298, 0.4002, 0.7682], ["C", "2i", 0.49, 0.5217, 0.8413], ["O", "2i", 0.0048, 0.109, 0.3047], ["O", "2i", 0.3814, 0.7511, 0.9921], ["N", "2i", 0.0237, 0.8756, 0.8647], ["N", "2i", 0.0854, 0.7203, 0.0949], ["N", "2i", 0.094, 0.0188, 0.8668], ["N", "2i", 0.3774, 0.3804, 0.1005], ["H", "2i", 0.0268, 0.6198, 0.8797], ["H", "2i", -0.0057, 0.2894, 0.5093], ["H", "2i", 0.0925, 0.9356, 0.435], ["H", "2i", 0.2642, 0.3561, 0.4469], ["H", "2i", 0.2666, 0.5083, 0.6403], ["H", "2i", 0.3434, 0.7679, 0.3785], ["H", "2i", 0.3385, 0.8114, 1.0325], ["H", "2i", 0.3663, 0.2678, 0.8815], ["H", "2i", 0.4063, 0.6224, 0.5113], ["H", "2i", 0.3874, 0.7883, -0.071], ["F", "2i", 0.3215, 0.8083, 0.7748], ["F", "2i", 0.2988, 0.9872, 0.322], ["F", "2i", 0.3287, 0.8584, 0.5811], ["F", "2i", 0.3125, 0.0364, 0.1263], ["F", "2i", 0.4637, 0.0809, 0.7593], ["F", "2i", 0.4408, 0.256, 0.3082]], "relaxed_in": "r²SCAN+rVV10", "starting_structure": "a measured one from the Crystallography Open Database"}, "ground_state": {"method": "r²SCAN+rVV10", "program": "our DFT code", "energy_above_hull_meV_per_atom": 275, "magnetic_order": "none"}, "notes_on_the_results": {"notes": ["The basins leave out 5% of the cell, where the density is under 0.001 electrons per bohr³.", "The remaining notes are on the crystal's structure and ground state.", "The crystal's relaxation moved far from the starting structure.", "Its volume ends 6% smaller than in the measured structure from which it began. The calculation leaves out thermal and zero-point expansion."]}, "run_times": {"this_property": ["Our DFT code, r²SCAN+rVV10 single point with Bader charges (80 atoms, 60 k-points): 1.8 min on 16 vCPUs (AMD EPYC)."]}}